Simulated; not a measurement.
{"formula": "PaFeSi2", "space_group": "Pnma", "property": "Mössbauer parameters", "of": {"nucleus": "57Fe"}, "method": {"name": "r²SCAN", "program": "dft", "known_error": ""}, "notes": ["The parameters are for atoms at rest. Velocities are for the γ ray of 14.41 keV. The splitting has the sign of eQVzz, for the excited level's tabulated quadrupole moment Q of +160 mb (Stone, IAEA, INDC(NDS)-0833, 2021).", "The isomer shift is against α-iron, at room temperature, from the density at the nucleus by a straight line that is fitted to the measured shifts of 37 sites. A negative field opposes the moment. The field's orbital and dipolar parts are left out. It isn't given as a value for a metal that is under two thirds Fe or has a platinum metal, since in our tests it was 8 to 20 T too small in FeNi, FePt and FeRh, so a small one can even have the wrong sign.", "Spin–orbit coupling is left out, which can move the gradients at and beside Pa. In our tests it moved some heavy elements' by next to nothing, and Bi's in Bi₂Se₃ by over half.", "The gradients are those of the magnetic state, whose order, uneven filling of the orbitals or slight distortion can give a site a gradient or an asymmetry that the structure's symmetry forbids.", "A range runs over a site's atoms, which the magnetic state makes differ.", "The remaining notes are on the crystal's structure and ground state.", "Few compounds of Pa have been made, so a missing competing phase is likelier than usual.", "DFT can miss strong correlation in the 5f bands of protactinium, so the real states at the Fermi level may be quite different.", "r²SCAN can give a metal moments that are too large, or that the real one lacks, and can choose the wrong order."], "structure": {"cell": {"a": 6.469, "b": 4.002, "c": 9.942}, "sites": [["Pa", "4c", 0.1757, 0.25, 0.1214], ["Fe", "4c", 0.4987, 0.25, 0.8885], ["Si", "4c", 0.1507, 0.25, 0.8188], ["Si", "4c", 0.1875, 0.25, 0.4161]], "relaxed_in": "r²SCAN", "starting_structure": "a calculated one from the Alexandria database"}, "values": {"sites": {"Fe": {"isomer_shift_mm_per_s": 0.09, "quadrupole_splitting_mm_per_s": -0.72, "Vzz_1e21_V_per_m2": -4.07, "asymmetry": {"from": 0.64, "to": 0.67}, "Vzz_axis": "at 48° to its shortest bond (to Si)", "contact_hyperfine_field_T": null, "spin_moment_in_atomic_sphere_μB": {"from": 0.94, "to": 1.02}}}}, "ground_state": {"method": "r²SCAN", "program": "dft", "energy_above_hull_meV_per_atom": 0, "magnetic_order": "antiferromagnetic"}, "notes_on_the_results": {"notes": ["At Fe the calculation gives a contact hyperfine field of −3.1 to −2.9 T.", "By Löwdin's projections, Fe's d orbitals hold 7.03 electrons, and dxy + dx²−y² − (dxz + dyz)/2 − dz² is −0.07, with z along the axis of Vzz. These counts move charge from anions to cations, so they compare only between sites with like neighbours, and to about 0.03 electron. A positive imbalance makes Vzz more positive, but uneven p orbitals, which aren't counted, often outweigh it."]}, "run_times": {"this_property": ["r²SCAN single point with electric field gradients, 2 runs (32 atoms, spin-polarised): 2.5 min (120 k-points) and 13 min (192 k-points) on 16 vCPUs.", "r²SCAN single point (32 atoms, 192 k-points, spin-polarised): 11 min on 16 vCPUs (Intel Xeon).", "Together these used 7.0 vCPU-hours."]}}